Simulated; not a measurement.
{"formula": "PtCu2Au", "space_group": "Cmmm", "property": "relaxed structure and formation energy", "method": {"name": "r²SCAN", "program": "dft", "known_error": "On alloys and other crystals with few anions or none in our tests, it missed measured formation enthalpies by 0.05 eV per atom and volumes by 1.5% on average. Its competing phases and elements may have used any of our builds. Put on one zero, their energies agreed within 0.13 meV per atom in nine of ten, but about one magnetic run in fifty ended in another state."}, "notes": ["A learned potential took the relaxation's first steps, and DFT finished it. No distortion of lower symmetry was looked for, except any that an order of spins or orbitals brings, so the crystal may be unstable against one.", "The values with spin–orbit coupling rest on a further run, with no atom moved. All the others leave it out.", "The hull is built from a list of measured and predicted phases of these elements, in the same method. Most of those were relaxed by a learned potential and then loosely by DFT, which in a few left the potential's cell as it was.", "In our tests the cohesive energies of 22 transition metals missed by 0.4 eV per atom on average, and a compound carries its elements' errors in proportion.", "The states at the Fermi level are averaged over about 0.1 eV.", "The formation energy is relative to fcc Pt, fcc Cu and fcc Au."], "caution": "Some of these results are doubtful; see the notes after them.", "values": {"formation_energy_eV_per_atom": -0.135, "energy_above_hull_meV_per_atom": 0, "cohesive_energy_eV_per_atom": 4.36, "band_gap_eV": 0.0, "states_at_fermi_level_per_eV_per_atom": 0.29, "unenhanced_sommerfeld_coefficient_mJ_per_K2_per_mol_of_atoms": 0.67, "density_g_per_cm3": 15.47, "volume_Å3_per_atom": 13.93, "magnetic_order": "none", "formation_energy_with_spin_orbit_eV_per_atom": -0.133, "band_gap_with_spin_orbit_eV": 0.0, "states_at_fermi_level_with_spin_orbit_per_eV_per_atom": 0.3, "dimensions_of_bonding": 3, "is_polar": false, "nearest_neighbours_Å": {"Cu–Au": 2.65, "Pt–Cu": 2.65}, "neighbours": {"Pt": "8 Cu at 2.65 Å, 2 Au at 2.81 Å and 2 Pt at 2.83 Å [cuboctahedron]", "Cu": "4 Pt at 2.65 Å, 4 Au at 2.65 Å and 4 Cu (2 at 2.81 and 2 at 2.83 Å) [cuboctahedron]", "Au": "8 Cu at 2.65 Å, 2 Pt at 2.81 Å and 2 Au at 2.83 Å [cuboctahedron]"}, "lowest_mixture_of_other_formulas": [{"formula": "PtCu3Au2", "space_group": "Cmmm", "share_of_atoms": 0.75, "formation_energy_eV_per_atom": -0.112, "structure_is_from": "Alexandria"}, {"formula": "PtCu", "space_group": "R-3m", "share_of_atoms": 0.25, "formation_energy_eV_per_atom": -0.184, "structure_is_from": "the Materials Project"}], "energy_above_that_mixture_meV_per_atom": -4}, "structure": {"cell": {"a": 5.617, "b": 7.006, "c": 2.832}, "sites": [["Pt", "2a", 0, 0, 0], ["Cu", "4f", 0.25, 0.25, 0.5], ["Au", "2b", 0.5, 0, 0]], "relaxed_in": "r²SCAN", "before_relaxation": {"source": "a calculated one from the Alexandria database", "space_group": "Cmmm", "cell": {"a": 5.693, "b": 7.086, "c": 2.858}, "sites": [["Pt", "2a", 0, 0, 0], ["Cu", "4f", 0.25, 0.25, 0.5], ["Au", "2b", 0.5, 0, 0]]}}, "notes_on_the_results": {"notes": ["Learned potentials relaxed some other structures of this formula and put them higher, and DFT didn't calculate them, so one may still be lower. The nearest is in space group Fm-3m, and is estimated to lie about 35 meV per atom higher.", "The relaxed crystal is itself among the listed phases, one from Alexandria.", "No lower state came from starting with parallel spins."]}, "run_times": {"relaxation_and_ground_state": ["The learned potential PET-MAD, first guess at the structure, which DFT may not use (4 atoms): 10 s on 4 vCPUs (AMD EPYC).", "r²SCAN single point, 4 runs (4 atoms): from 6 s (640 k-points, light settings) to 11 s (640 k-points, spin-polarised, light settings) on 4 vCPUs (AMD EPYC), summing to 32 s.", "r²SCAN relaxation (4 atoms, 704 k-points, 6 steps): 17 s on 4 vCPUs (AMD EPYC).", "r²SCAN relaxation (4 atoms, 3,744 k-points, 5 steps): 17 s on 16 vCPUs (AMD EPYC).", "r²SCAN single point with band energies (4 atoms, 784 k-points, bands at 602 k-points): 19 s on 4 vCPUs (AMD EPYC).", "r²SCAN single point with density of states (4 atoms, 2,662 k-points): 29 s on 4 vCPUs (AMD EPYC).", "r²SCAN+SOC single point with density of states (4 atoms, 2,662 k-points): 31 s on 16 vCPUs (AMD EPYC).", "Together these used 20 vCPU-minutes."]}}